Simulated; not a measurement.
{"formula": "SrCaSn(PO4)2", "space_group": "P2_1/m", "property": "spin–orbit splittings at the band edges", "method": {"name": "r²SCAN with spin–orbit coupling", "program": "dft", "known_error": "In our tests on 11 semiconductors with no atom heavier than tellurium, r²SCAN's split-off energies were typically 5% under the measured ones (in Carrier and Wei, arXiv:cond-mat/0403409), while its gaps are usually too narrow, and its spin splittings have had only one test against measurement (Sakano et al., arXiv:1205.3005)."}, "notes": ["The bands, and so the gap, were made self-consistent with spin–orbit coupling, with no atom moved.", "The crystal has an inversion, which with time reversal keeps every level twofold, so no band's spins are split.", "Coordinates of k are in the reciprocal axes of the conventional cell.", "The remaining notes are on the crystal's structure and ground state.", "The gap in r²SCAN is typically 20 to 30% too narrow, by our tests."], "values": {"r²SCAN_gap_without_the_coupling_eV": 4.84, "r²SCAN_gap_with_the_coupling_eV": 4.83, "valence_top_at": "near k = (0.17, 0.5, 0)", "conduction_bottom_at": "zone-boundary point k = (0.5, 0.5, −0.5)", "valence_spin_splitting_meV": 0, "valence_spin_splitting_coefficient_α_eV_Å": 0, "conduction_spin_splitting_meV": 0, "conduction_spin_splitting_coefficient_α_eV_Å": 0}, "structure": {"cell": {"a": 6.633, "b": 5.349, "c": 11.044, "beta": 106.62}, "sites": [["Sr", "2e", 0.2204, 0.25, 0.4533], ["Ca", "2e", 0.5891, 0.25, 0.8012], ["Sn", "2e", 0.857, 0.25, 0.1258], ["P", "2e", 0.0153, 0.25, 0.7379], ["P", "2e", 0.5936, 0.25, 0.3076], ["O", "2e", 0.2466, 0.25, 0.8149], ["O", "2e", 0.4737, 0.25, 0.1661], ["O", "2e", 0.8314, 0.25, 0.3124], ["O", "2e", 0.9683, 0.25, 0.5951], ["O", "4f", 0.0966, 0.5206, 0.2195], ["O", "4f", 0.4593, 0.5163, 0.6271]], "relaxed_in": "r²SCAN", "starting_structure": "a calculated one from the Materials Project"}, "ground_state": {"method": "r²SCAN", "program": "dft", "energy_above_hull_meV_per_atom": 34, "magnetic_order": "none"}, "notes_on_the_results": {"notes": ["Without the coupling, neither edge is a threefold level that lies clear of the other bands, so no split-off energy is given.", "The remaining notes are on the crystal's structure and ground state.", "The crystal's relaxation began in space group P-1 with 26 atoms in the primitive cell, and ended within 0.03 Å of the higher symmetry of space group P2_1/m."]}, "run_times": {"this_property": ["r²SCAN+SOC single point with band energies (26 atoms, 30 k-points, with a search for the band edges over many further k-points): 34 s on 16 vCPUs (AMD EPYC)."]}}